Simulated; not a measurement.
{"formula": "GaAlSb2", "space_group": "R3m", "property": "second-order optical susceptibility", "method": {"name": "r²SCAN perturbation theory to third order, for the electrons at low frequency with the ions held, on the structure from r²SCAN+rVV10", "program": "The DFT code, with our own scripts for the figures over directions", "known_error": "The error of these figures isn't known, since our tests against measurement counted no such run."}, "notes": ["The response has local fields but no excitons, and keeps r²SCAN's own gap, which is about 0.7 eV on its k-mesh, though a mesh can miss the band edges.", "The values leave out spin–orbit coupling.", "The remaining notes are on the crystal's structure and ground state.", "Without spin–orbit coupling, a narrow gap in r²SCAN+rVV10 of a compound of Sb, Te, Hg or Tl can be too wide as well as too narrow.", "With spin–orbit coupling a gap in r²SCAN+rVV10 is usually too narrow, so it needn't be nearer the real one than the gap without."], "caution": "Some of these results are doubtful; see the notes after them.", "values": {"powder_d_pm_per_V": null, "largest_d_with_pump_and_harmonic_polarised_alike_pm_per_V": null}, "structure": {"cell": {"a": 4.338, "c": 21.234}, "sites": [["Ga", "3a", 0, 0, 0], ["Al", "3a", 0, 0, 0.4997], ["Sb", "3a", 0, 0, 0.1246], ["Sb", "3a", 0, 0, 0.6253]], "relaxed_in": "r²SCAN+rVV10", "starting_structure": "a calculated one from the Materials Project"}, "ground_state": {"method": "r²SCAN+rVV10", "program": "dft", "energy_above_hull_meV_per_atom": 3, "magnetic_order": "none"}, "notes_on_the_results": {"notes": ["This run failed a check, so its figures are only in these notes, as calculated, and aren't given as values. In r²SCAN+rVV10 the least direct gap is only 0.70 eV, which is too small for us to rely on a response of third order.", "d = χ⁽²⁾/2 in pm/V, with x along a and z along c: d₂₂ = −161, d₃₃ = +139, d₃₁ = −112, and symmetry gives the rest.", "Kurtz and Perry's root mean square over orientations, as for a powder, is 155 pm/V. With the pump and its harmonic polarised alike, d reaches 230 pm/V, at θ = 69° from z and φ = −30° from x.", "The electrons' refractive index at low frequency is 3.548 for light polarised across c and 3.510 along it. Miller's ratio, the powder's d over the cube of the mean susceptibility of 11.5, is 0.102 pm/V. The run bounds its own numerical error at 0.21 pm/V in an entry of d."]}, "run_times": {"this_property": ["r²SCAN DFPT Raman tensors and χ⁽²⁾ with their ground state (4 atoms, 6×6×6 k-mesh, 14×14×14 k-mesh for the density and further k-points of its own for the field's response): 4.8 min on 16 vCPUs (AMD EPYC)."]}}